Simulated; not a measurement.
{"formula": "SrTiIrO6", "space_group": "P312", "property": "lattice thermal conductivity", "of": {"temperature_K": 300}, "method": {"name": "the phonons' Boltzmann equation with three-phonon, four-phonon and isotope scattering but none by spins, and wave-like tunnelling between branches, on forces from r²SCAN", "program": "The DFT code, phono3py 4.13 and FourPhonon 1.3, with our own scripts for the force constants", "known_error": "In our test of r²SCAN near 300 K on 44 crystals that are bonded in three dimensions, it lay typically 13% above single crystals' measured values and 50% above polycrystals', and one in ten was off by a factor of 2. None of those was a metal or a magnet, or held hydrogen."}, "notes": ["The crystal is taken as perfectly ordered, and any mixing of its elements on one kind of site, as in a solid solution, would usually lower the conductivity, and greatly if their masses differ widely.", "The conductivity is a mean over directions, for the perfect lattice as it is at 0 K, whether or not that survives to this temperature.", "The force constants were fitted to the forces in 78 randomly displaced supercells, with Born charges found by perturbation theory with PBEsol+U, on the crystal as relaxed in that, with a U of 2.5 eV on Ir.", "The strongest bonds set the cubic forces' share, which says little of a loosely held atom.", "The carriers' medians are weighted by the heat that each mode carries, and that of the free path needn't be the product of the other two. These medians follow whichever modes still carry the heat, so more scattering can raise them.", "Branches are counted from the lowest at each wavevector.", "The phonons' mesh has 1,089 wavevectors, and a listed mode's share of the heat is that of all its equivalent wavevectors together. The modes nearest Γ also stand for the longer waves that the mesh misses, so their shares, and those of the lowest frequencies, depend on the mesh.", "Tunnelling between branches is in the conductivity, and is left out of the shares of the heat and of the medians.", "The heat capacity and the diffusivity too are the vibrations' alone.", "Wavevectors q are in the reciprocal axes of the conventional cell.", "The values leave out spin–orbit coupling.", "The remaining notes are on the crystal's structure and ground state.", "With spin–orbit coupling a gap in r²SCAN is usually too narrow, so it needn't be nearer the real one than the gap without.", "The magnetic orders were compared without spin–orbit coupling, which is strong on Ir, and can change which is lowest.", "r²SCAN can choose the wrong magnetic order, or give one to a crystal that really has none."], "caution": "Some of these results are doubtful; see the notes after them.", "values": {"conductivity_W_per_m_K": 3.7, "conductivity_by_axis_W_per_m_K": {"a": 4.3, "b": 4.3, "c": 2.4}, "isotopically_pure_conductivity_W_per_m_K": 3.7, "conductivity_in_100_nm_grains_W_per_m_K": 2.8, "conductivity_by_axis_within_one_100_nm_grain_W_per_m_K": {"a": 3.2, "b": 3.2, "c": 1.9}, "frequency_below_which_heat_is_carried_in_100_nm_grains_cm-1": {"50%": 64, "90%": 156}, "percent_of_heat_by_the_lowest_three_branches_in_100_nm_grains": 74, "lattice_thermal_diffusivity_mm2_per_s": 1.6, "isochoric_heat_capacity_MJ_per_m3_K": 2.31, "heat_carriers": {"median_free_path_nm": 18, "median_speed_km_per_s": 2.4, "median_lifetime_ps": 7.3, "percent_of_heat_capacity_that_carries_half_the_heat": 1.5}, "frequency_below_which_heat_is_carried_cm-1": {"50%": 55, "90%": 131}, "percent_of_heat_by_frequency_cm-1": {"0 to 25": 5, "25 to 50": 40, "50 to 75": 27, "75 to 100": 13, "100 to 125": 5, "125 to 150": 3, "150 to 175": 2, "175 to 200": 0, "200 to 225": 1, "over 225": 5}, "percent_of_heat_by_branch": {"1": 29, "2": 27, "3": 24, "4": 7, "5": 2, "6": 3, "7 to 27": 9}, "modes_that_carry_the_most_heat": [{"branch": 3, "at": "q = (1/11, 0, 0)", "equivalent_wavevectors": 6, "frequency_cm-1": 41, "speed_km_per_s": 5.9, "lifetime_ps": 35, "percent_of_heat": 11.3}, {"branch": 1, "at": "q = (1/11, 0, 1/9)", "equivalent_wavevectors": 12, "frequency_cm-1": 26, "speed_km_per_s": 2.7, "lifetime_ps": 41, "percent_of_heat": 5.1}, {"branch": 2, "at": "q = (1/11, 0, 1/9)", "equivalent_wavevectors": 12, "frequency_cm-1": 27, "speed_km_per_s": 2.9, "lifetime_ps": 25, "percent_of_heat": 3.6}, {"branch": 3, "at": "q = (1/11, 0, 1/9)", "equivalent_wavevectors": 12, "frequency_cm-1": 48, "speed_km_per_s": 4.9, "lifetime_ps": 6.7, "percent_of_heat": 2.7}, {"branch": 2, "at": "q = (1/11, 0, 0)", "equivalent_wavevectors": 6, "frequency_cm-1": 23, "speed_km_per_s": 3.3, "lifetime_ps": 22, "percent_of_heat": 2.3}, {"branch": 3, "at": "q = (0, 0, 1/9)", "equivalent_wavevectors": 2, "frequency_cm-1": 29, "speed_km_per_s": 3.9, "lifetime_ps": 32, "percent_of_heat": 1.7}, {"branch": 3, "at": "q = (1/11, 1/11, 0)", "equivalent_wavevectors": 6, "frequency_cm-1": 69, "speed_km_per_s": 5.5, "lifetime_ps": 7.2, "percent_of_heat": 1.6}, {"branch": 1, "at": "q = (1/11, 0, 0)", "equivalent_wavevectors": 6, "frequency_cm-1": 15, "speed_km_per_s": 2.0, "lifetime_ps": 37, "percent_of_heat": 1.4}], "heat_capacity_weighted_anharmonic_linewidth_percent_of_frequency": 3.2, "cubic_forces_at_classical_thermal_displacements_percent_of_harmonic": 16, "four_phonon_percent_of_heat_carrying_phonons_scattering": 11, "tunnelling_percent_of_conductivity": 7}, "structure": {"cell": {"a": 5.158, "c": 5.371}, "sites": [["Sr", "1a", 0, 0, 0], ["Ti", "1d", "1/3", "2/3", 0.5], ["Ir", "1f", "2/3", "1/3", 0.5], ["O", "6l", 0.3787, 0.0051, 0.6996]], "relaxed_in": "r²SCAN", "starting_structure": "a calculated one from the Alexandria database"}, "ground_state": {"method": "r²SCAN", "program": "dft", "energy_above_hull_meV_per_atom": 39, "magnetic_order": "antiferromagnetic", "kind_of_order_is_decided_in_this_method": false}, "notes_on_the_results": {"notes": ["The forces are those of the antiferromagnetic state that was calculated, at 0 K. Its spins then have less symmetry than the crystal, so the fit averages the force constants over their domains, and misses the harmonic forces by 1.6%. Heat that the spins carry is left out, and so is their scattering of phonons. That scattering would lower the lattice's part, above all where the spins are disordered. In our test at 300 K, MnF₂, MnO and MnTe, and NiO and Fe₂O₃ with a U, came out at 0.7 to 1.4 times their measured conductivities, but Cr₂O₃ at 3.4 times.", "The conductivity would be 12% higher without four-phonon scattering, and unchanged in the relaxation-time approximation.", "Our own correction for the longest sound waves, which phono3py's mesh samples poorly, gives 11% of the conductivity.", "The grains' walls are taken to scatter every phonon. The conductivity in grains includes 0.27 W/(m K) of tunnelling, which was calculated again with the walls' scattering added to the modes' widths. The values by axis within one grain include tunnelling.", "Tunnelling isn't calculated again for the mean values without four-phonon scattering and with one isotope of each element, but is held at 0.27 W/(m K).", "By the fitted force constants, the lowest optical mode at Γ is 57 cm⁻¹, moving the atoms mostly along c, with 64% of its kinetic energy on Ti and 31% on Ir; and the lowest mode of the waves that double the cell, at L, is 42 cm⁻¹, moving the atoms mostly perpendicular to c, with 41% of its kinetic energy on Sr, 29% on Ir and 21% on O. A mode can be low because its atoms are heavy, so these shares needn't show which atom is held most loosely. But a separate calculation by frozen waves gave 9 cm⁻¹ for the lowest optical mode at Γ and 12 cm⁻¹ for the lowest mode of the waves that double the cell. So at least one of the two calculations is off there, and the conductivity may be too.", "In its harmonic spectrum, by frozen waves, a mode at Γ or on the zone's boundary is too soft, beside the calculation's noise, to be sure of its frequency or that it's real.", "The remaining notes are on the crystal's structure and ground state.", "The magnetic order is undecided, since the states that were compared may fill their orbitals differently.", "Without a U, the gap in r²SCAN of a compound with moments on an open d shell can be several times too narrow."]}, "run_times": {"this_property": ["Drawing of randomly displaced supercells: 3 s on 4 vCPUs (AMD EPYC).", "r²SCAN single point, 82 runs (spin-polarised): from 15 s (54 atoms, 2×2×2 k-mesh) to 80 s (90 atoms, 12 k-points) on 16 vCPUs (AMD EPYC), summing to 45 min.", "PBEsol+U single point (18 atoms, 36 k-points, spin-polarised): 15 s on 4 vCPUs (AMD EPYC).", "PBEsol+U single point, 2 runs (18 atoms, spin-polarised): 14 s (175 k-points) and 18 s (192 k-points) on 16 vCPUs (AMD EPYC).", "PBEsol+U relaxation (18 atoms, 90 k-points, spin-polarised, 5 steps): 22 s on 16 vCPUs (AMD EPYC).", "PBEsol+U single point with band energies, 2 runs (18 atoms, 175 k-points, spin-polarised): 16 s (bands at 16 k-points) and 40 s (bands at 162 k-points) on 16 vCPUs (AMD EPYC).", "PBEsol+U DFPT permittivity and Born charges with their ground state (18 atoms, 175 k-points, further k-points of its own for the field's response, spin-polarised): 67 s on 16 vCPUs (AMD EPYC).", "phono3py and FourPhonon, phonon Boltzmann transport with three-phonon scattering and randomly sampled four-phonon processes, after a fit of force constants to given forces (9 atoms, 1,089 three-phonon q-points): 4.2 min on 16 vCPUs (AMD EPYC).", "Together these used 14 vCPU-hours."]}}